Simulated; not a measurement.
{"formula": "CaZr3N4", "space_group": "P6_3/mmc", "property": "orbital make-up of the electronic states", "method": {"name": "r²SCAN, with Löwdin's projections of the states", "program": "our DFT code", "known_error": "In our tests on 61 crystals, our DFT code and VASP agreed within 0.05 eV on a centre and 1 point on a share nine times in ten, but another choice of orbitals often changes a share by 10 to 60% of itself, and typically moves a centre by 0.1 eV, or by 0.3 for an early metal's d and 0.7 for a metal's p."}, "notes": ["Our DFT code projects the states on free atoms' orbitals, made orthogonal by Löwdin's method, and our own script averages over energy, so counts and shares are approximate.", "A shell's centre is the mean energy of the middle 80% of its filled states, over all its element's atoms, and its marks are the means around their 10% and 90% points. Its count includes its share of the bonds, so a formally empty shell has one too.", "What a shell has below the lowest energy that is counted, as in the 2s bands of N, O and F, is left out, so its count can be short.", "Energies are from the Fermi level, and states are counted down to −12 eV. A shell may have gaps between its marks, so its centre is a mean and needn't be a level. Weight in a distant band can pull a mark far out, and the centre too.", "Densities of states are of both spins, and are converged to about 5%, except beside narrow peaks and in dips. Those at the Fermi level are averaged over about 0.1 eV, so beside a steep edge they take in its tail.", "The rest of the states lies in shells that aren't named, such as most elements' outer s, or in no orbital, as between the atoms. Most metals' empty p shells aren't projected on, so their neighbours' counts and shares take in part of that weight.", "The empty d shell of Ca is projected on for the shares, and not for the counts.", "The d shell of Ca is wide enough to take in part of the neighbours' states, so its weight at the Fermi level can be too high."], "values": {"filled_shells": {"Zr 4d": {"electrons_per_atom": 2.3, "centre_eV": -4.37, "lower_mark_eV": -6.3, "upper_mark_eV": -0.7}, "N 2p": {"electrons_per_atom": 4.3, "centre_eV": -4.53, "lower_mark_eV": -6.2, "upper_mark_eV": -3.0}}, "states_at_the_fermi_level_per_eV_per_atom": 0.21, "mean_states_per_eV_per_atom_in_ranges_from_the_fermi_level": {"−1.5 to 0 eV": 0.15, "−0.3 to 0 eV": 0.19, "0 to 0.3 eV": 0.29, "0 to 1.5 eV": 0.33}, "shares_at_the_fermi_level_percent": {"Zr 4d": 70, "N 2p": 18, "Ca 3d": 8, "the rest": 4}, "states_at_the_fermi_level_per_eV_per_atom_of_its_element": {"Ca 3d": 0.14, "Zr 4d": 0.39, "N 2p": 0.073}}, "structure": {"cell": {"a": 3.266, "c": 21.873}, "sites": [["Ca", "2c", "1/3", "2/3", 0.25], ["Zr", "2a", 0, 0, 0], ["Zr", "4f", "1/3", "2/3", 0.6219], ["N", "4e", 0, 0, 0.176], ["N", "4f", "1/3", "2/3", 0.061]], "relaxed_in": "r²SCAN", "starting_structure": "a calculated one from the Alexandria database"}, "ground_state": {"method": "r²SCAN", "program": "our DFT code", "energy_above_hull_meV_per_atom": 19, "magnetic_order": "none"}, "notes_on_the_results": {"notes": ["Within 1.5 eV of the Fermi level the density of states, per eV and atom and averaged over about 0.1 eV, is highest (0.42) at +1.45 eV. Within 1.5 eV of the Fermi level it is lowest (0.094) at the lower end of that range."]}, "run_times": {"this_property": ["Our DFT code, r²SCAN single point with density of states, 2 runs (16 atoms, 507 k-points, 1,587-point k-mesh for the density of states): 17 to 18 s each on 16 vCPUs (AMD EPYC).", "Of these, the runs added for the analysis of the shells (methods run: r²SCAN) used 4.8 vCPU-minutes.", "Of these, the runs added for the analysis of the Fermi level (methods run: r²SCAN) used 4.5 vCPU-minutes.", "A calculation may also rest on runs that weren't added for it."]}}